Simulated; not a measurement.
{"formula": "Na2MgIrO4", "space_group": "P2/m", "property": "optical response and colour of a metal", "method": {"name": "r²SCAN", "program": "dft", "known_error": "In our tests on 21 metals, its reflectance near 633 nm missed the measured one by 4 percentage points in the median, but by 19 to 28 in copper, TiN and AuAl₂, and in an earlier test by 38 in VN."}, "notes": ["The spectrum is that of independent particles, without local fields or spin–orbit coupling. The free electrons' damping isn't calculated, but taken as 0.1 eV. The transitions between bands are smeared by 0.1 eV, and their lifetimes, which would smooth peaks and dips, are left out.", "A reflectance is a flat surface's at normal incidence, and the colour is that of its mirror reflection in daylight. They and ε are means over polarisations. The film is free-standing and has that mean ε, and the sunlight is AM1.5G. The sphere is far smaller than the wavelength, and a value for a range is a mean over photon energy.", "These are the figures of the magnetic order that is given, and can change much with that order. The plasma energy and colour can be far off if the moments are false.", "The remaining notes are on the crystal's structure and ground state.", "Without a U, r²SCAN can turn an insulating oxide or halide with moments into a metal.", "The magnetic orders were compared without spin–orbit coupling, which is strong on Ir, and can change which is lowest.", "r²SCAN can give a metal moments that are too large, or that the real one lacks, and can choose the wrong order."], "caution": "Some of these results are doubtful; see the notes after them.", "values": {"unscreened_plasma_energy_of_free_electrons_eV": null, "polarisation_of_plasmon_and_onset": "none, as they are those of the mean ε", "lowest_plasmon_eV": null, "interband_onset_eV": null, "reflectance_percent": {"450 nm": 13, "550 nm": 17, "633 nm": 14, "650 nm": 14}, "permittivity_at_633_nm": {"ε1": 4.9, "ε2": 0.25}, "interband_ε2": {"0.5 eV": 6.8, "0.75 eV": 1.2, "1 eV": 0.23, "1.25 eV": 0.08, "1.5 eV": 0.03, "2 eV": 0.33, "3 eV": 1.2, "5 eV": 1.1}, "colour_CIELAB": {"L*": 47, "a*": -7, "b*": 5, "C*": 8}, "sunlight_absorbed_by_an_opaque_piece_percent": 84, "daylight_through_a_10_nm_film_percent": 85, "width_of_hyperbolic_range_eV": 0.47, "absorption_of_a_small_sphere_in_water_um2_per_um3": {"400 to 700 nm": 4.8, "700 to 1350 nm": 0.66}, "mean_interband_ε2_from_800_to_2500_nm": 0.97}, "structure": {"cell": {"a": 5.238, "b": 3.135, "c": 5.539, "beta": 109.01}, "sites": [["Na", "1a", 0, 0, 0], ["Na", "1e", 0.5, 0.5, 0], ["Mg", "1f", 0, 0.5, 0.5], ["Ir", "1g", 0.5, 0, 0.5], ["O", "2m", 0.242, 0, 0.704], ["O", "2n", 0.2786, 0.5, 0.3006]], "relaxed_in": "r²SCAN", "starting_structure": "a calculated one from the Alexandria database"}, "ground_state": {"method": "r²SCAN", "program": "dft", "energy_above_hull_meV_per_atom": 6, "magnetic_order": "ferromagnetic", "kind_of_order_is_decided_in_this_method": false}, "notes_on_the_results": {"notes": ["In this method it is a semimetal, whose few free carriers depend on how the Fermi level is smeared. Their plasma energy comes out about 0.7 eV (1.0 at 10° from a, 0.8 along b and 0.4 at 29° from c), which is too rough to count as a value, and the plasmon gets none either.", "Up to 8 eV, the mean ε₂ of the transitions between bands has local peaks of 2.1 at 2.6 eV, 1.7 at 3.2 eV, 2.3 at 4.4 eV and 7.4 at 7.0 eV. It is already over 1 at 0.3 eV, the lowest energy that is looked at, so no onset is given. But it falls under 1 higher up. Counting only energies below 5 eV, it stays there longest from 0.78 eV, and that stretch ends at 2.21 eV.", "At 633 nm, depending on the polarisation, the reflectance runs from 12 to 17%, a contrast of 5 points.", "Between 0.5 and 5 eV, a small sphere of it in water absorbs with its most prominent peak at 0.82 eV, where its cross-section for each volume is 25 μm² per μm³ and ε is −3.2 + 1.3i for the polarisation that absorbs most. The sphere's plasmon needs ε₁ near −3.5 and a small ε₂.", "From 0.52 eV to 0.99 eV the crystal is hyperbolic: ε₁ is negative for one polarisation and positive for another, and in both larger in size than ε₂. The loss matters least at 0.76 eV, where ε is −4.6 + 1.8i at 3° from a and 2.8 + 0.57i nearly perpendicular to the ab plane. Its lower end is set by the positive ε₁, and just beyond it ε is 2.0 + 2.1i nearly perpendicular to the ab plane. Its upper end is set by the negative ε₁, and just beyond it ε is −0.25 + 0.28i along a.", "The remaining notes are on the crystal's structure and ground state.", "The magnetic order is undecided, since the lowest states are too close to rank with confidence.", "Spin–orbit coupling takes the ground state's density of states at the Fermi level from 0.29 to 0.05 per eV per atom."]}, "run_times": {"this_property": ["r²SCAN single point with independent-particle optics (8 atoms, 1,024 k-points, 70 bands, k·p interpolation between the k-points, spin-polarised): 57 s on 16 vCPUs (Intel Xeon)."]}}